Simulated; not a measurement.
{"material": "amorphous SiO₂/largely crystalline HfO₂ with an oxide layer of 50% C and 50% Dy", "family": "dipole layers between amorphous silica and largely crystalline hafnia", "design": {"dopant": "Dy", "codopant": "C", "share": 50}, "added_cations_1e14_per_cm2": {"C": 3.63, "Dy": 3.63}, "method": "Learned potentials made this structure. NEP89 quenched the two films, and PET-MAD relaxed them, and then, with every mass set to 25 u, melted the middle of the stack at 5000 K, held it at 3200 K for 4.5 ps, cooled it to 1400 K in 9 ps and then to 100 K, and relaxed it. r²SCAN in our DFT code at 500 eV (PAW, Γ point, dipole correction) then relaxed it for up to 12 steps, towards 0.12 eV/Å. Atoms tagged 0 stayed where the potentials put them, and those tagged 2 moved as one body. The undoped stacks' and crystalline oxides' values were calculated beforehand in our DFT code, with the same PAW files. A threshold shift is the vacuum step of a blank, which is the same stack with a layer of HfO₂, less this stack's. The learned potential is poor for open 4f shells, so it melted Y in place of Dy, and only the DFT relaxation tells the two apart. There Dy is trivalent, with its 4f electrons held in the core, so their levels are left out of the gap. In trials with C alone, no chain of bonds joined the silica to the hafnia in 12 of 16 cells. The shift of such a cell is that of two separate faces with the oxide between them, and not of a bonded gate stack. About half of the carbon was free CO₂.", "check_against_measurements": "This method missed its check: for six elements, differences between mean shifts were 0.32 V off, where 0.25 was allowed and predicting no change gives 0.44. That supports a large change's direction, and not its size. The other quantities are unchecked. No measured shift was compared for C. Measured with Dy alone, in other stacks: about −0.25 V from a 1 nm cap, of which an unknown share reached the interface (Van Elshocht et al., Journal of Vacuum Science and Technology B 27, 209, 2009).", "limits": "There is no silicon channel, gate metal or fixed charge, and the layer was put at the interface by hand. The potentials have no explicit long-range electrostatics. PET-MAD's energies favour large dipoles more than r²SCAN's do, so it probably exaggerates differences between layers. The slab's free faces can set its gap. The melt's height is fixed by an assumed volume for each oxide, which the added thickness mostly repeats.", "note": "This is one small glass. Its step scatters from glass to glass by 0.6 to 1.2 V, depending on the layer, so only the mean of many is a prediction. A state's shares are as our DFT code divides it among the atoms, and another division would give other shares.", "caution": "Some of these results are doubtful; see the notes after them.", "zero_of_the_shifts": "The blank only adds HfO₂ to HfO₂, which should shift nothing, yet its vacuum step lies 0.26 ± 0.05 V from that of the stack with no layer, for an unknown cause. So the zero of these shifts is unsure by about that much, and those from the blank were mostly more negative than the measured ones.", "threshold_shift_of_all_cells_V": {"mean": -0.302, "standard_error": 0.087, "cells": 124, "mean_from_the_stack_with_no_layer": -0.033}, "r2SCAN": {"vacuum_step_hafnia_less_silica_eV": -0.828, "slab_gap_eV": 4.576, "highest_filled_state_shares": {"Si": 0.0, "O": 0.95, "Hf": 0.05, "C": 0.0, "Dy": 0.0}, "lowest_empty_state_shares": {"Si": 0.0, "O": 0.4, "Hf": 0.6, "C": 0.0, "Dy": 0.0}, "threshold_shift_V": -0.699, "largest_force_left_eV_per_angstrom": 0.459, "dopants": {"C": {"effective_coordination_number": 2.23, "oxygen_bond_angstrom": 1.191, "share_of_its_oxygens_on_Si": 0.0, "share_of_its_oxygens_on_Hf": 0.33}, "Dy": {"effective_coordination_number": 4.96, "oxygen_bond_angstrom": 2.231, "share_of_its_oxygens_on_Si": 0.17, "share_of_its_oxygens_on_Hf": 0.78}}, "Si_O_Si_bridges": 47, "oxygens_on_one_Si": 2, "O_O_bonds": 0}, "structure_from_the_learned_potentials": {"cell_angstrom": [10.5, 10.5, 30.0], "elements": "Si Si O O Si O Si O Si Si O O O O O O Si O O Si O O Si O O O O O Si O O O O Si O O Si Si O O Si O Si Si O O Si Si O O O O O O Si O O O O O O O Si O O Si O Si Si O O Si O O O Hf Hf O Hf Hf O Hf Hf O O O O O O Hf O O O O O O O O O Hf Hf O O O Hf Hf O O O Hf O O O O Hf O Hf O O Hf Hf O Hf Hf Hf Hf O O O O O Hf O Hf O O O O O Hf O O O Hf O O C O O O O C C O O C O Dy O O Dy O O O Dy Dy", "tags": "1010111100011110001000011011000000011001111000111010100111000110000100011122122211121221221112212221211211121222212111221211212111222211212111221111111111111111111111", "positions_angstrom": [[0.193, 5.145, 10.885], [3.743, 7.962, 6.239], [7.828, 7.541, 10.959], [6.683, 7.696, 8.134], [8.433, 6.532, 12.176], [1.451, 8.12, 9.407], [6.824, 8.833, 11.442], [2.689, 5.62, 9.261], [7.82, 4.75, 7.292], [2.595, 2.684, 7.568], [5.491, 1.182, 6.405], [10.489, 10.134, 12.949], [4.228, 5.65, 12.527], [1.913, 6.262, 16.716], [6.159, 9.683, 10.255], [7.615, 5.301, 8.81], [2.109, 6.927, 8.548], [10.08, 1.79, 8.405], [5.735, 6.397, 10.499], [6.416, 6.373, 9.018], [4.412, 10.348, 8.367], [3.906, 3.559, 7.888], [4.159, 0.345, 6.831], [7.902, 9.748, 12.252], [5.666, 8.097, 12.362], [9.396, 4.462, 7.128], [1.152, 1.614, 14.052], [4.53, 1.201, 10.726], [6.806, 7.455, 6.522], [1.114, 6.364, 7.416], [6.284, 1.548, 8.902], [2.072, 2.208, 9.005], [2.573, 7.153, 5.387], [4.028, 4.717, 9.008], [5.128, 5.672, 8.356], [0.137, 3.818, 9.985], [10.34, 7.992, 9.543], [6.64, 1.864, 7.336], [7.368, 5.939, 6.266], [1.692, 5.201, 11.612], [0.983, 0.89, 12.584], [9.447, 5.264, 11.968], [9.437, 9.163, 12.227], [9.496, 8.738, 6.594], [3.752, 9.564, 5.939], [1.523, 3.654, 6.895], [3.767, 1.484, 12.1], [0.545, 2.27, 9.659], [4.202, 4.135, 10.477], [0.493, 5.216, 5.199], [7.021, 5.92, 12.777], [6.892, 3.44, 7.059], [0.413, 1.562, 11.147], [9.544, 8.254, 8.155], [1.056, 6.641, 5.824], [10.282, 6.415, 9.963], [9.937, 9.045, 10.685], [2.49, 0.47, 12.124], [3.296, 7.754, 7.803], [2.926, 1.389, 6.678], [8.011, 1.134, 6.939], [9.337, 7.674, 12.955], [3.224, 4.593, 11.693], [10.473, 7.84, 5.642], [5.292, 7.533, 5.906], [9.605, 1.288, 6.911], [10.063, 10.273, 6.529], [5.337, 0.42, 9.576], [0.107, 3.94, 6.191], [7.954, 8.522, 6.052], [10.096, 2.412, 5.802], [5.606, 6.466, 12.103], [0.515, 9.275, 21.103], [3.679, 7.435, 15.784], [1.878, 4.022, 22.984], [8.598, 0.521, 24.366], [4.045, 3.053, 17.5], [4.597, 7.527, 22.791], [3.351, 0.524, 24.375], [6.012, 2.273, 23.265], [5.75, 9.145, 21.18], [6.978, 9.092, 19.517], [9.732, 0.519, 20.642], [9.849, 4.026, 22.78], [8.023, 4.013, 19.083], [9.848, 0.524, 22.784], [4.647, 2.277, 24.742], [6.834, 5.758, 17.051], [4.597, 0.527, 22.788], [0.765, 5.774, 23.266], [5.815, 2.011, 17.47], [5.794, 0.271, 19.284], [5.747, 5.757, 21.093], [9.846, 7.525, 22.781], [1.878, 7.526, 22.986], [7.405, 9.643, 17.348], [9.896, 2.276, 24.74], [7.456, 9.274, 24.79], [7.455, 5.769, 24.795], [4.336, 0.66, 20.697], [6.012, 9.274, 23.268], [3.126, 2.347, 21.012], [4.567, 1.543, 13.452], [2.205, 2.274, 24.801], [6.988, 5.76, 19.477], [6.838, 2.343, 19.235], [2.993, 7.541, 19.058], [2.206, 9.274, 24.8], [5.674, 7.53, 19.121], [3.35, 7.524, 24.377], [7.127, 0.523, 22.974], [4.597, 4.031, 22.79], [1.877, 0.524, 22.987], [3.233, 9.46, 20.624], [0.764, 2.273, 23.269], [3.224, 5.797, 20.938], [4.264, 4.088, 20.72], [0.414, 5.844, 21.135], [9.896, 9.27, 24.74], [8.601, 7.52, 24.367], [9.473, 3.942, 20.665], [7.454, 2.271, 24.789], [1.728, 9.134, 19.242], [4.293, 7.551, 20.635], [0.764, 9.273, 23.269], [9.617, 7.487, 20.659], [7.128, 4.024, 22.975], [9.355, 0.1, 16.709], [3.005, 3.073, 12.274], [0.436, 2.221, 21.144], [7.124, 7.522, 22.982], [3.35, 4.023, 24.376], [9.896, 5.771, 24.737], [8.6, 4.021, 24.365], [8.383, 0.615, 18.675], [8.429, 2.107, 20.682], [4.647, 5.774, 24.752], [5.737, 2.326, 21.01], [2.204, 5.774, 24.796], [1.677, 2.379, 19.424], [3.546, 1.368, 16.109], [0.337, 3.948, 19.241], [4.649, 9.276, 24.746], [6.01, 5.771, 23.273], [0.658, 0.542, 19.097], [3.486, 1.227, 18.849], [6.676, 6.554, 16.214], [8.505, 9.352, 20.779], [1.711, 2.556, 17.34], [0.364, 7.652, 19.068], [6.515, 7.336, 15.388], [8.407, 10.451, 17.507], [2.812, 6.849, 16.266], [8.418, 5.715, 20.921], [1.286, 4.607, 14.439], [0.254, 4.988, 14.818], [9.736, 5.375, 15.192], [3.141, 2.795, 14.558], [8.167, 7.412, 19.14], [3.992, 4.161, 15.958], [1.162, 0.752, 16.46], [2.349, 9.682, 17.371], [2.997, 4.01, 19.034], [5.491, 4.055, 19.036], [1.662, 5.796, 19.33], [4.573, 0.018, 17.319]]}, "structure_after_r2SCAN": {"cell_angstrom": [10.5, 10.5, 30.0], "elements": "Si Si O O Si O Si O Si Si O O O O O O Si O O Si O O Si O O O O O Si O O O O Si O O Si Si O O Si O Si Si O O Si Si O O O O O O Si O O O O O O O Si O O Si O Si Si O O Si O O O Hf Hf O Hf Hf O Hf Hf O O O O O O Hf O O O O O O O O O Hf Hf O O O Hf Hf O O O Hf O O O O Hf O Hf O O Hf Hf O Hf Hf Hf Hf O O O O O Hf O Hf O O O O O Hf O O O Hf O O C O O O O C C O O C O Dy O O Dy O O O Dy Dy", "tags": "1010111100011110001000011011000000011001111000111010100111000110000100011122122211121221221112212221211211121222212111221211212111222211212111221111111111111111111111", "positions_angstrom": [[0.261, 5.138, 10.906], [3.743, 7.962, 6.239], [7.859, 7.533, 10.956], [6.683, 7.696, 8.134], [8.469, 6.53, 12.179], [1.464, 8.15, 9.378], [6.845, 8.824, 11.424], [2.691, 5.623, 9.259], [7.82, 4.75, 7.292], [2.595, 2.684, 7.568], [5.491, 1.182, 6.405], [10.484, 10.145, 12.923], [4.287, 5.65, 12.54], [1.44, 6.226, 17.073], [6.182, 9.66, 10.223], [7.615, 5.301, 8.81], [2.109, 6.927, 8.548], [10.08, 1.79, 8.405], [5.762, 6.392, 10.502], [6.416, 6.373, 9.018], [4.412, 10.348, 8.367], [3.906, 3.559, 7.888], [4.159, 0.345, 6.831], [7.91, 9.749, 12.231], [5.698, 8.097, 12.356], [9.396, 4.462, 7.128], [0.928, 1.87, 13.77], [4.616, 1.154, 10.846], [6.806, 7.455, 6.522], [1.114, 6.364, 7.416], [6.284, 1.548, 8.902], [2.072, 2.208, 9.005], [2.573, 7.153, 5.387], [4.028, 4.717, 9.008], [5.128, 5.672, 8.356], [0.17, 3.839, 9.967], [10.361, 7.992, 9.537], [6.64, 1.864, 7.336], [7.368, 5.939, 6.266], [1.753, 5.111, 11.645], [0.876, 0.951, 12.464], [9.504, 5.278, 11.971], [9.442, 9.162, 12.217], [9.496, 8.738, 6.594], [3.752, 9.564, 5.939], [1.523, 3.654, 6.895], [3.762, 1.407, 12.195], [0.539, 2.291, 9.626], [4.203, 4.123, 10.473], [0.493, 5.216, 5.199], [7.061, 5.917, 12.772], [6.892, 3.44, 7.059], [0.283, 1.518, 11.025], [9.544, 8.254, 8.155], [1.056, 6.641, 5.824], [10.365, 6.419, 9.983], [9.946, 9.032, 10.678], [2.389, 0.542, 12.01], [3.296, 7.754, 7.803], [2.926, 1.389, 6.678], [8.011, 1.134, 6.939], [9.35, 7.682, 12.962], [3.304, 4.545, 11.765], [10.473, 7.84, 5.642], [5.292, 7.533, 5.906], [9.605, 1.288, 6.911], [10.063, 10.273, 6.529], [5.341, 0.415, 9.599], [0.107, 3.94, 6.191], [7.954, 8.522, 6.052], [10.096, 2.412, 5.802], [5.647, 6.467, 12.109], [-0.383, 9.023, 21.528], [3.334, 7.506, 16.692], [0.97, 3.754, 23.418], [7.69, 0.252, 24.8], [3.11, 2.791, 17.875], [3.688, 7.258, 23.225], [2.443, 0.255, 24.81], [5.104, 2.004, 23.7], [4.866, 8.874, 21.602], [6.084, 8.788, 19.927], [8.834, 0.271, 21.066], [8.94, 3.757, 23.214], [7.153, 3.734, 19.508], [8.939, 0.256, 23.218], [3.739, 2.008, 25.176], [6.008, 5.513, 17.474], [3.689, 0.258, 23.222], [-0.144, 5.505, 23.7], [4.88, 1.728, 17.876], [4.934, -0.015, 19.687], [4.855, 5.479, 21.527], [8.938, 7.256, 23.215], [0.969, 7.257, 23.42], [6.633, 9.376, 17.819], [8.987, 2.007, 25.174], [6.547, 9.006, 25.224], [6.546, 5.5, 25.229], [3.478, 0.388, 21.121], [5.104, 9.005, 23.702], [2.25, 2.076, 21.459], [4.341, 1.212, 13.662], [1.296, 2.005, 25.236], [6.107, 5.47, 19.914], [5.946, 2.073, 19.628], [2.115, 7.279, 19.527], [1.297, 9.005, 25.235], [4.791, 7.229, 19.564], [2.441, 7.255, 24.812], [6.218, 0.254, 23.408], [3.689, 3.762, 23.224], [0.969, 0.255, 23.422], [2.351, 9.2, 21.086], [-0.144, 2.004, 23.704], [2.33, 5.521, 21.381], [3.4, 3.819, 21.147], [-0.479, 5.588, 21.565], [8.988, 9.001, 25.174], [7.693, 7.251, 24.801], [8.575, 3.668, 21.102], [6.546, 2.002, 25.223], [0.854, 8.86, 19.726], [3.416, 7.27, 21.09], [-0.145, 9.004, 23.703], [8.729, 7.214, 21.084], [6.219, 3.755, 23.41], [8.55, -0.158, 17.123], [3.224, 3.053, 12.418], [-0.456, 1.94, 21.58], [6.216, 7.253, 23.416], [2.441, 3.754, 24.811], [8.988, 5.502, 25.171], [7.692, 3.752, 24.799], [7.554, 0.49, 19.024], [7.53, 1.834, 21.119], [3.738, 5.506, 25.186], [4.852, 2.051, 21.42], [1.296, 5.505, 25.231], [0.824, 2.134, 19.903], [2.639, 1.079, 16.436], [-0.531, 3.68, 19.709], [3.74, 9.007, 25.181], [5.102, 5.502, 23.708], [-0.192, 0.293, 19.493], [2.619, 0.953, 19.28], [6.074, 6.175, 16.515], [7.616, 9.109, 21.153], [0.9, 2.332, 17.834], [-0.509, 7.383, 19.507], [6.136, 6.804, 15.552], [7.596, 10.232, 17.928], [2.384, 6.874, 16.911], [7.522, 5.44, 21.356], [1.21, 4.613, 14.474], [0.095, 4.719, 14.788], [9.493, 4.838, 15.118], [2.832, 2.43, 14.716], [7.289, 7.12, 19.575], [3.246, 3.837, 16.302], [0.342, 0.497, 17.074], [1.527, 9.41, 17.858], [2.134, 3.76, 19.475], [4.625, 3.789, 19.453], [0.783, 5.527, 19.78], [3.698, -0.245, 17.733]]}, "notes_on_the_results": {"known_limit": "Where our DFT code holds a lanthanide's 4f shell in the core, it uses pslibrary's PAW files with an added f projector. That projector was set by agreement with VASP, so a repeat in VASP isn't wholly independent. "}, "run_times": ["melt and quench of 2 cells with the learned potential PET-MAD, 64 runs (166 atoms): 3,417 to 6,874 s each on 4 vCPUs (AMD EPYC, Intel Xeon).", "r²SCAN relaxation in our DFT code, 124 runs (166 atoms): 164 to 922 s each on 16 vCPUs (AMD EPYC, Intel Xeon).", "HSE06 single point in our DFT code, 4 runs (166 atoms): 474 to 797 s each on 16 vCPUs (AMD EPYC, Intel Xeon)."]}